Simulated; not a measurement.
{"series": "A molecule parts over two of the surface's atoms (the proton's relay: none; the surface: aminated monoclinic HfO₂(001), with 3.8 bridging NH₂ and 3.8 bridging OH per nm²; the atoms to which its halves are drawn: Hf and NH₂)", "what_changes": "the etchant", "about": "These values are gathered from the members' own records, and the series may have further members that aren't given here. A pair of members is compared in the methods that have both. The methods disagree on it if two put it in opposite orders, each by more than any stated margin, and it's otherwise too close to tell if one is within that margin. Signs are counted likewise. A percentage is null where the mean size is within the margin. Agreement between methods doesn't show that they're right.", "quantities": [{"quantity": "the largest rise on the whole way from the reactants to the products, any desorption included, in eV", "methods_and_checks": ["Plane-wave PAW DFT on slabs in the DFT code, with no zero-point terms. A learned potential proposed the structures, r²SCAN+rVV10 converged them, and any other method is a single point on those. This sort of step hasn't been checked against measurements. Where 17 saddles from the same search were set against experiments, mostly for small molecules on silicon and metals, r²SCAN+rVV10's energy from the gas was off by 0.38 eV on average (70% of their mean size), and too low in 16. RPBE has no dispersion term, so can put a state that dispersion binds, as it does a large adsorbed molecule, far too high. The methods' agreement is therefore also counted without it."], "members": [{"member": "HBr", "note": "No saddle was found. In r²SCAN+rVV10 its surface after the step lies 0.27 eV above the lowest product found, so a better way to the gas may need up to that much less.", "r²SCAN+rVV10": 1.24, "HSE06-D3(BJ)": 1.18, "rev-vdW-DF2": 1.05, "RPBE": 0.26, "ωB97M-V": 1.27}, {"member": "HCl", "note": "A path with no barrier was found. The rise from the adsorbed complex is unknown."}, {"member": "HF", "note": "A path with no barrier was found. The rise from the adsorbed complex is unknown."}, {"member": "HI", "note": "No saddle was found. In r²SCAN+rVV10 its surface after the step lies 0.17 eV above the lowest product found, so a better way to the gas may need up to that much less.", "r²SCAN+rVV10": 1.23, "HSE06-D3(BJ)": 1.18, "rev-vdW-DF2": 1.03, "RPBE": 0.24, "ωB97M-V": 1.26}], "agreement": {"margin": 0.03, "all methods but RPBE": {"on_each_member's_sign": {"agree": 2, "disagree": 0}, "on_each_pair's_order": {"agree": 0, "disagree": 0, "too_close_to_tell": 1}}, "all methods": {"on_each_member's_sign": {"agree": 2, "disagree": 0}, "on_each_pair's_order": {"agree": 0, "disagree": 0, "too_close_to_tell": 1}}, "HSE06-D3(BJ) against r²SCAN+rVV10": {"on_each_member's_sign": {"agree": 2, "disagree": 0}, "on_each_pair's_order": {"agree": 0, "disagree": 0, "too_close_to_tell": 1}, "mean_difference": -0.055, "mean_absolute_difference_as_percent_of_the_mean_size": 4.5, "mean_absolute_difference_in_changes_between_members_as_percent_of_their_mean_size": null}, "rev-vdW-DF2 against r²SCAN+rVV10": {"on_each_member's_sign": {"agree": 2, "disagree": 0}, "on_each_pair's_order": {"agree": 0, "disagree": 0, "too_close_to_tell": 1}, "mean_difference": -0.195, "mean_absolute_difference_as_percent_of_the_mean_size": 15.8, "mean_absolute_difference_in_changes_between_members_as_percent_of_their_mean_size": null}, "ωB97M-V against r²SCAN+rVV10": {"on_each_member's_sign": {"agree": 2, "disagree": 0}, "on_each_pair's_order": {"agree": 0, "disagree": 0, "too_close_to_tell": 1}, "mean_difference": 0.03, "mean_absolute_difference_as_percent_of_the_mean_size": 2.4, "mean_absolute_difference_in_changes_between_members_as_percent_of_their_mean_size": null}, "RPBE against r²SCAN+rVV10": {"on_each_member's_sign": {"agree": 2, "disagree": 0}, "on_each_pair's_order": {"agree": 0, "disagree": 0, "too_close_to_tell": 1}, "mean_difference": -0.985, "mean_absolute_difference_as_percent_of_the_mean_size": 79.8, "mean_absolute_difference_in_changes_between_members_as_percent_of_their_mean_size": null}}}, {"quantity": "the reaction energy, in eV", "methods_and_checks": ["Plane-wave PAW DFT on slabs in the DFT code, with no zero-point terms. A learned potential proposed the structures, r²SCAN+rVV10 converged them, and any other method is a single point on those. This sort of step hasn't been checked against measurements. Where 17 saddles from the same search were set against experiments, mostly for small molecules on silicon and metals, r²SCAN+rVV10's energy from the gas was off by 0.38 eV on average (70% of their mean size), and too low in 16. RPBE has no dispersion term, so can put a state that dispersion binds, as it does a large adsorbed molecule, far too high. The methods' agreement is therefore also counted without it."], "members": [{"member": "HBr", "note": "It's to the lowest product found. The path's own is -0.26 eV in r²SCAN+rVV10. r²SCAN+rVV10 chose that product, and in RPBE the record's other one is lower.", "r²SCAN+rVV10": -0.53, "HSE06-D3(BJ)": -0.65, "rev-vdW-DF2": -0.47, "RPBE": -0.5, "ωB97M-V": -0.53}, {"member": "HCl", "note": "It's to the lowest product found. The path's own is -0.20 eV in r²SCAN+rVV10.", "r²SCAN+rVV10": -0.58, "HSE06-D3(BJ)": -0.63, "rev-vdW-DF2": -0.54, "RPBE": -0.58, "ωB97M-V": -0.57}, {"member": "HF", "note": "It's to the lowest product found. The path's own is -0.30 eV in r²SCAN+rVV10.", "r²SCAN+rVV10": -1.1, "HSE06-D3(BJ)": -0.94, "rev-vdW-DF2": -1.03, "RPBE": -1.26, "ωB97M-V": -1.06}, {"member": "HI", "note": "It's to the lowest product found. The path's own is -0.21 eV in r²SCAN+rVV10. r²SCAN+rVV10 chose that product, and in RPBE the record's other one is lower.", "r²SCAN+rVV10": -0.38, "HSE06-D3(BJ)": -0.59, "rev-vdW-DF2": -0.32, "RPBE": -0.34, "ωB97M-V": -0.41}], "agreement": {"margin": 0.03, "all methods but RPBE": {"on_each_member's_sign": {"agree": 4, "disagree": 0}, "on_each_pair's_order": {"agree": 5, "disagree": 0, "too_close_to_tell": 1}}, "all methods": {"on_each_member's_sign": {"agree": 4, "disagree": 0}, "on_each_pair's_order": {"agree": 5, "disagree": 0, "too_close_to_tell": 1}}, "HSE06-D3(BJ) against r²SCAN+rVV10": {"on_each_member's_sign": {"agree": 4, "disagree": 0}, "on_each_pair's_order": {"agree": 5, "disagree": 0, "too_close_to_tell": 1}, "mean_difference": -0.055, "mean_absolute_difference_as_percent_of_the_mean_size": 20.8, "mean_absolute_difference_in_changes_between_members_as_percent_of_their_mean_size": 53.4}, "rev-vdW-DF2 against r²SCAN+rVV10": {"on_each_member's_sign": {"agree": 4, "disagree": 0}, "on_each_pair's_order": {"agree": 6, "disagree": 0}, "mean_difference": 0.0575, "mean_absolute_difference_as_percent_of_the_mean_size": 8.9, "mean_absolute_difference_in_changes_between_members_as_percent_of_their_mean_size": 4.1}, "ωB97M-V against r²SCAN+rVV10": {"on_each_member's_sign": {"agree": 4, "disagree": 0}, "on_each_pair's_order": {"agree": 6, "disagree": 0}, "mean_difference": 0.005, "mean_absolute_difference_as_percent_of_the_mean_size": 3.1, "mean_absolute_difference_in_changes_between_members_as_percent_of_their_mean_size": 10.0}, "RPBE against r²SCAN+rVV10": {"on_each_member's_sign": {"agree": 4, "disagree": 0}, "on_each_pair's_order": {"agree": 6, "disagree": 0}, "mean_difference": -0.0225, "mean_absolute_difference_as_percent_of_the_mean_size": 8.9, "mean_absolute_difference_in_changes_between_members_as_percent_of_their_mean_size": 28.5}}}, {"quantity": "the adsorption energy, in eV", "methods_and_checks": ["Plane-wave PAW DFT on slabs in the DFT code, with no zero-point terms. A learned potential proposed the structures, r²SCAN+rVV10 converged them, and any other method is a single point on those. This sort of step hasn't been checked against measurements. Where 17 saddles from the same search were set against experiments, mostly for small molecules on silicon and metals, r²SCAN+rVV10's energy from the gas was off by 0.38 eV on average (70% of their mean size), and too low in 16. RPBE has no dispersion term, so can put a state that dispersion binds, as it does a large adsorbed molecule, far too high. The methods' agreement is therefore also counted without it."], "members": [{"member": "HCl", "r²SCAN+rVV10": -0.34, "HSE06-D3(BJ)": -0.37, "rev-vdW-DF2": -0.3, "RPBE": 0.03, "ωB97M-V": -0.26}, {"member": "HF", "r²SCAN+rVV10": -0.47, "HSE06-D3(BJ)": -0.33, "rev-vdW-DF2": -0.33, "RPBE": 0.08, "ωB97M-V": -0.37}], "agreement": {"margin": 0.03, "all methods but RPBE": {"on_each_member's_sign": {"agree": 2, "disagree": 0}, "on_each_pair's_order": {"agree": 0, "disagree": 1}}, "all methods": {"on_each_member's_sign": {"agree": 0, "disagree": 1, "too_close_to_tell": 1}, "on_each_pair's_order": {"agree": 0, "disagree": 1}}, "HSE06-D3(BJ) against r²SCAN+rVV10": {"on_each_member's_sign": {"agree": 2, "disagree": 0}, "on_each_pair's_order": {"agree": 0, "disagree": 1}, "mean_difference": 0.055, "mean_absolute_difference_as_percent_of_the_mean_size": 21.0, "mean_absolute_difference_in_changes_between_members_as_percent_of_their_mean_size": 130.8}, "rev-vdW-DF2 against r²SCAN+rVV10": {"on_each_member's_sign": {"agree": 2, "disagree": 0}, "on_each_pair's_order": {"agree": 0, "disagree": 0, "too_close_to_tell": 1}, "mean_difference": 0.09, "mean_absolute_difference_as_percent_of_the_mean_size": 22.2, "mean_absolute_difference_in_changes_between_members_as_percent_of_their_mean_size": 76.9}, "ωB97M-V against r²SCAN+rVV10": {"on_each_member's_sign": {"agree": 2, "disagree": 0}, "on_each_pair's_order": {"agree": 1, "disagree": 0}, "mean_difference": 0.09, "mean_absolute_difference_as_percent_of_the_mean_size": 22.2, "mean_absolute_difference_in_changes_between_members_as_percent_of_their_mean_size": 15.4}, "RPBE against r²SCAN+rVV10": {"on_each_member's_sign": {"agree": 0, "disagree": 1, "too_close_to_tell": 1}, "on_each_pair's_order": {"agree": 0, "disagree": 1}, "mean_difference": 0.46, "mean_absolute_difference_as_percent_of_the_mean_size": 113.6, "mean_absolute_difference_in_changes_between_members_as_percent_of_their_mean_size": 138.5}}}]}